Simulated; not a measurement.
{"formula": "Na4InRh3O8", "space_group": "R-3m", "property": "refractive index and optical absorption", "method": {"name": "r²SCAN by independent particles, moved to HSE06's gap, without excitons, local fields, phonons or spin–orbit coupling", "program": "dft", "known_error": "In our tests on 54 crystals with direct gaps over 1.2 eV, it missed the refractive index measured below the gap by 3% on average, while Abbe numbers were about a quarter too high, and absorption near the edge was often only half the measured."}, "notes": ["If this gap lies between the filled and the empty d levels of Rh, excitations within that shell can absorb light far below it.", "The onsets share the error of HSE06's gap. In our tests on 13 compounds of Ru, Rh or Os without moments, to which it gave under 2.3 eV, HSE06's gap was always wider than the measured one, by 0.35 eV on average.", "Coordinates of k are in the reciprocal axes of the conventional cell.", "The remaining notes are on the crystal's structure and ground state.", "The gap of an oxide of Zn, Cd, In or tetravalent Sn in r²SCAN is often half the real one."], "values": {"refractive_index_at_long_wavelengths": 2.17, "electronic_permittivity": 4.72, "refractive_index_at_589_nm": 2.26, "refractive_index_at_589_nm_by_polarisation": {"across c": 2.35, "along c": 2.06}, "birefringence_at_long_wavelengths": 0.252, "birefringence_at_589_nm": 0.294, "abbe_number": 17, "onset_of_direct_absorption_at_1_per_μm_eV": 3.44, "onset_above_band_gap_eV": 0.26, "onset_of_direct_absorption_at_10_per_μm_eV": 3.67, "direct_absorption_at_589_nm_per_μm": 0, "efficiency_of_an_ideal_solar_cell_0.5_μm_thick_by_direct_absorption_percent": 1.5}, "structure": {"cell": {"a": 6.278, "c": 15.659}, "sites": [["Na", "3a", 0, 0, 0], ["Na", "9e", 0.5, 0, 0], ["In", "3b", 0, 0, 0.5], ["Rh", "9d", 0.5, 0, 0.5], ["O", "6c", 0, 0, 0.2319], ["O", "18h", 0.1608, 0.8392, 0.0972]], "relaxed_in": "r²SCAN", "starting_structure": "a calculated one from the Alexandria database"}, "ground_state": {"method": "r²SCAN", "program": "dft", "energy_above_hull_meV_per_atom": 15, "magnetic_order": "none"}, "notes_on_the_results": {"notes": ["Every transition is moved up by 1.48 eV, which makes the least direct gap 3.18 eV, as in HSE06. That is also its band gap. The calculated cell is nearly 4 copies of a smaller one, whose bands it folds together, so the least direct gap here may be an indirect gap of that smaller cell.", "The transition across r²SCAN's least direct gap, at the zone-boundary point k = (0, 0.5, 1) in this cell's folded zone, is forbidden or nearly so: its Kane energy 2|p|²/m is under 0.01 eV. The first transition at that point whose mean Kane energy is 1 eV or more lies 2.59 eV higher.", "The polarisations' onsets lie close together: their spread, from where one reaches 1 per μm to where all do, is 0.02 eV.", "Up to 10 eV, the mean ε₂, smoothed by 0.1 eV, has peaks of 3.8 at 4.9 eV and 9.7 at 7.3 eV.", "Sunlight (AM1.5G) offers 1.1 mA/cm² above the band gap of 3.18 eV, of which a film 500 nm thick on a mirror, with no reflection at its front, absorbs 0.6. With only the radiative loss of a perfect absorber with that gap, a film's efficiency would be 1.5%."]}, "run_times": {"this_property": ["HSE06 single point (16 atoms, 4×4×4 k-mesh): 24 s on 16 vCPUs (Intel Xeon).", "r²SCAN single point with independent-particle optics (16 atoms, 98 k-points, 131 bands, k·p interpolation between the k-points): 71 s on 4 vCPUs (Intel Xeon).", "r²SCAN single point with independent-particle optics (16 atoms, 98 k-points, 1 k-point for the optics, 37 empty bands): 17 s on 4 vCPUs (Intel Xeon).", "Together these used 12 vCPU-minutes."]}}